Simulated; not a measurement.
{"formula": "HgBeS2", "space_group": "Pna2_1", "property": "point defect", "of": {"defect": "interstitial H"}, "method": {"name": "r²SCAN supercell at one k-point, searched from several starting structures in PBEsol, corrected for its size, and set against HSE06's band edges", "program": "VASP 6.6.1, with our DFT code for the band edges and the permittivity, and pydefect 0.10.1 for the correction", "known_error": "Hydrogen's levels were 0.07 eV from measured ones on average in eight semiconductors; formation energies were 0.5 eV off for Schottky and Frenkel pairs, nearly all in halides, and a like calculation of neutral oxygen vacancies was 0.8 eV off."}, "notes": ["Charges from +1 to −1 were calculated, in a supercell of 64 atoms whose images lie 11.8 Å apart. There, at one mean-value k-point, away from Γ, VASP relaxed twelve defect structures with PBEsol, and then, with r²SCAN, the best at each charge that the defect held. A relaxation stops, often at its first step in the second functional, once it is predicted to gain under 4 meV more in the first or 8 meV in the second, and that gain is counted. One that runs out of steps may have up to 50 meV left. The size correction (after Kumagai and Oba) uses a static permittivity of 12.7 to 13.5 by axis.", "Only its likeliest places were calculated, so a lower one may have been missed. Only the nearest neighbours are listed, so longer bonds may be left out. HSE06 often makes so wide a gap too narrow, by a few tenths of an eV or, in the widest, by over 2 eV, so levels may lie further from one edge or both than is given, and one just inside the true gap may be missed. The edges' error also passes into the formation energies of charged states, and of those with a shallow or localised carrier.", "The remaining notes are on the crystal's structure and ground state.", "The gap in r²SCAN is typically 20 to 30% too narrow, by our tests."], "caution": "Some of these results are doubtful; see the notes after them.", "structure": {"cell": {"a": 6.446, "b": 7.65, "c": 6.249}, "sites": [["Hg", "4a", 0.0867, 0.1249, 0], ["Be", "4a", 0.0701, 0.6254, 0.0065], ["S", "4a", 0.0507, 0.5936, 0.6683], ["S", "4a", 0.1122, 0.1553, 0.5956]], "relaxed_in": "r²SCAN", "starting_structure": "a calculated one from the Alexandria database"}, "values": {"host_band_gap_eV": 2.58, "stable_charges": [1, -1], "further_charges_may_be_stable": true, "transition_levels": [{"charges": "+1/-1", "above_valence_band_eV": 2.19, "below_conduction_band_eV": 0.38}], "formation_energy_with_fermi_level_at_valence_band_top_eV": {"+1": -0.05, "-1": 4.34}, "formation_energy_with_fermi_level_in_mid_gap_eV": 1.24, "growth_for_these_energies": {"favours_the_defect": "most", "chemical_potentials_from_elements_at_0_K_eV": {"H": -0.71}, "in_equilibrium_with": ["H₂ gas at 1000 K and 1 bar"]}}, "ground_state": {"method": "r²SCAN", "program": "our DFT code", "energy_above_hull_meV_per_atom": 44, "magnetic_order": "none"}, "notes_on_the_results": {"notes": ["Aligned by the mean electrostatic potential, HSE06's valence-band top lies 0.40 eV below r²SCAN's, and its conduction-band bottom 0.19 eV above r²SCAN's, whose gap is 1.99 eV with the supercell's settings. These values leave out spin–orbit coupling, which hardly changes the ground state's gap. Unless it is said below, a deep level stays put while those edges move, so its depth changes by that edge's shift.", "The level (+1/−1) takes more than one electron at once, but there the charge 0 lies 0.02 eV higher with its electron self-trapped (and its self-interaction taken out), so near that a negative U isn't shown.", "At a charge of +1, it has 1 S at 1.36 Å, and one Hg atom has moved 0.8 Å away from it. At a charge of −1, it has 1 Hg at 1.69 Å.", "The following capture's numbers are only for information, and aren't settled, since one of its two states is never stable. At a charge of 0 the defect can capture a hole from the valence-band top, which frees 2.21 eV. The atoms then move, by 6.8 amu^½ Å in mass-weighted distance, and give 0.76 eV to phonons, so the emission peaks at 1.45 eV. Of that relaxation, 0.14 eV is the correction for the cell's size, mostly for the ions' polarisation beyond it. The motion and its forces are only those within the cell. By the forces that set off that motion, the phonons' mean energy is 88 meV, and so the Huang–Rhys factor is 8.7. That makes the band 0.61 eV wide at half its height in the cold, and 0.63 eV at 300 K. The two states' parabolas cross 0.69 eV up, which is the classical barrier to capture without light. Any error in HSE06's gap passes into these energies. This capture is at the level (+1/0), 2.21 eV above the valence-band top and 0.37 eV below the conduction-band bottom. That isn't among the levels above, since the state at a charge of 0 misses being stable by 0.02 eV where it comes nearest. In that state the electron traps itself. 36% of its orbital is on one Hg, with 50% in all on four S nearby. The Hg's 3 bonds to S, of 2.47 Å, lengthen by between 0.13 and 0.17 Å. The Hg moves 0.48 Å relative to those neighbours.", "With the Fermi level at the valence-band top, the formation energy is 2.16 eV at a charge of 0. By these runs that charge is never stable.", "H₂ is taken as no richer than at 1000 K and 1 bar, and all else is at 0 K. Steam and hydrogen's other gaseous compounds are counted only as solids at 0 K, so in a crystal that hydrogen reduces easily the true formation energy is higher. With the Fermi level less than 0.05 eV above the valence-band top its energy is below zero, so it would form until it had pushed the Fermi level back."]}, "run_times": {"this_property": ["Our DFT code, r²SCAN single point (16 atoms, 36 k-points): 13 s on 4 vCPUs (AMD EPYC).", "Our DFT code, HSE06 single point (16 atoms, 36 k-points): 59 s on 16 vCPUs (AMD EPYC).", "Our DFT code, r²SCAN single point with band energies (16 atoms, 64 k-points, bands at 4 k-points): 16 s on 4 vCPUs (AMD EPYC).", "Our DFT code, r²SCAN DFPT Γ-point phonons, permittivity and Born charges with their ground state (16 atoms, 54 k-points, further k-points of its own for the field's response): 54 s on 16 vCPUs (AMD EPYC).", "pydefect, finite-size charge corrections, 16 runs: 2 to 3 s each on 4 vCPUs (AMD EPYC), summing to 35 s.", "Its runs, timed or not, include those on the perfect crystal, and any on an element, but not those behind its hull of competing phases."]}}